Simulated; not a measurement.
{"formula": "LaO", "space_group": "Fddd", "property": "Bader charges", "method": {"name": "r²SCAN+rVV10, with Bader's analysis of the density", "program": "our DFT code", "known_error": "In our tests on over 100 crystals, our DFT code's and VASP's mean charges of an element differed by 0.01 e in the median, and by about 0.3 e at most, in perchlorates, where our DFT code's match a calculation with all the electrons."}, "notes": ["A Bader charge is not an oxidation state: in a salt it's usually smaller, and in an alloy it also counts how the atoms share the space.", "Our own script averages the atoms' charges, and gives any maximum of the density on a bond between two like atoms of a non-metal or metalloid to those atoms.", "Electrons between the atoms, as in an electride, count as an atom's unless the density has a maximum there."], "structure": {"origin_choice": 2, "cell": {"a": 7.835, "b": 9.121, "c": 11.216}, "sites": [["La", "16f", 0.125, 0.3307, 0.125], ["O", "16g", 0.125, 0.125, 0.2559]], "relaxed_in": "r²SCAN+rVV10", "starting_structure": "a calculated one from the Alexandria database"}, "values": {"mean_charges_e": {"La": 1.42, "O": -1.42}, "mean_basin_volumes_Å3": {"La": 34.1, "O": 16.0}}, "ground_state": {"method": "r²SCAN+rVV10", "program": "our DFT code", "energy_above_hull_meV_per_atom": 72, "magnetic_order": "none"}, "notes_on_the_results": {"notes": ["The remaining notes are on the crystal's structure and ground state.", "The crystal lies 72 meV per atom above another structure of this formula, one from the Materials Project in space group Fm-3m."]}, "run_times": {"this_property": ["Our DFT code, r²SCAN+rVV10 single point with Bader charges (8 atoms, 8×8×8 k-mesh): 9 s on 16 vCPUs (AMD EPYC)."]}}